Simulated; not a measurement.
{"material": "amorphous SiO₂/largely crystalline HfO₂ with an oxide layer of 75% Sc and 25% Y", "family": "dipole layers between amorphous silica and largely crystalline hafnia", "design": {"dopant": "Y", "codopant": "Sc", "share": 75}, "added_cations_1e14_per_cm2": {"Sc": 5.44, "Y": 1.81}, "method": "Learned potentials made this structure. NEP89 quenched the two films, and PET-MAD relaxed them, and then, with every mass set to 25 u, melted the middle of the stack at 5000 K, held it at 3200 K for 4.5 ps, cooled it to 1400 K in 9 ps and then to 100 K, and relaxed it. r²SCAN at 500 eV (PAW, Γ point, dipole correction) then relaxed it for up to 12 steps, towards 0.12 eV/Å. Atoms tagged 0 stayed where the potentials put them, and those tagged 2 moved as one body. The undoped stacks' and crystalline oxides' values were calculated beforehand in the DFT code, with the same PAW files. A threshold shift is the vacuum step of a blank, which is the same stack with a layer of HfO₂, less this stack's.", "check_against_measurements": "This method missed its check: for six elements, differences between mean shifts were 0.32 V off, where 0.25 was allowed and predicting no change gives 0.44. That supports a large change's direction, and not its size. The other quantities are unchecked. Measured with Sc alone, in other stacks: −0.05 V for a whole film of its oxide, with fixed charge taken out (Adachi et al., ECS Transactions 11(4), 157, 2007). Measured with Y alone, in other stacks: −0.14 V for 0.1 nm of its oxide, and −0.22 V for 0.7 nm (Zheng et al., IEEE Transactions on Electron Devices, 2022).", "limits": "There is no silicon channel, gate metal or fixed charge, and the layer was put at the interface by hand. The potentials have no explicit long-range electrostatics. PET-MAD's energies favour large dipoles more than r²SCAN's do, so it probably exaggerates differences between layers. The slab's free faces can set its gap. The melt's height is fixed by an assumed volume for each oxide, which the added thickness mostly repeats.", "note": "This is one small glass. Its step scatters from glass to glass by 0.6 to 1.2 V, depending on the layer, so only the mean of many is a prediction. A state's shares are as the DFT code divides it among the atoms, and another division would give other shares.", "zero_of_the_shifts": "The blank only adds HfO₂ to HfO₂, which should shift nothing, yet its vacuum step lies 0.26 ± 0.05 V from that of the stack with no layer, for an unknown cause. So the zero of these shifts is unsure by about that much, and those from the blank were mostly more negative than the measured ones. This layer's mean shift is negative from the blank and positive from the stack with no layer, so the calculation doesn't show which way it moves a threshold.", "threshold_shift_of_all_cells_V": {"mean": -0.136, "standard_error": 0.066, "cells": 128, "mean_from_the_stack_with_no_layer": 0.129}, "r2SCAN": {"vacuum_step_hafnia_less_silica_eV": -0.477, "slab_gap_eV": 4.062, "highest_filled_state_shares": {"Si": 0.0, "O": 0.95, "Hf": 0.05, "Sc": 0.0, "Y": 0.0}, "lowest_empty_state_shares": {"Si": 0.01, "O": 0.35, "Hf": 0.41, "Sc": 0.23, "Y": 0.01}, "threshold_shift_V": -1.067, "largest_force_left_eV_per_angstrom": 1.237, "dopants": {"Sc": {"effective_coordination_number": 4.86, "oxygen_bond_angstrom": 2.094, "share_of_its_oxygens_on_Si": 0.24, "share_of_its_oxygens_on_Hf": 0.8}, "Y": {"effective_coordination_number": 5.25, "oxygen_bond_angstrom": 2.284, "share_of_its_oxygens_on_Si": 0.6, "share_of_its_oxygens_on_Hf": 0.4}}, "Si_O_Si_bridges": 41, "oxygens_on_one_Si": 13, "O_O_bonds": 0}, "structure_from_the_learned_potentials": {"cell_angstrom": [10.5, 10.5, 29.0], "elements": "Si O Si Si Si O O O O Si O O Si O O O O O Si O O Si O O Si Si O Si O Si O O O O Si O O Si O Si O O O Si Si O Si Si Si O Si O O O Si O O O O O O O O Si O O O O O Si O O Hf O Hf O O O O O O Hf O O O Hf Hf O Hf O O Hf Hf Hf O O Hf O Hf O O Hf Hf Hf O Hf O O O Hf O O Hf Hf Hf O O O O O O Hf O O Hf O O O O O O O O O O Hf O O Hf Hf O O O O Sc O Sc O Y O Sc O Sc O Sc Y O O O Sc O O O O", "tags": "00001001110001000001110011011001110110111000011011000011100110111100100022121212221221212222211121112112212222112212212112211122222111111211111111111111111111111111", "positions_angstrom": [[8.664, 9.329, 6.39], [10.185, 8.838, 6.329], [7.684, 6.596, 6.243], [7.259, 2.282, 8.669], [8.488, 7.214, 11.62], [2.057, 10.131, 6.311], [5.978, 1.662, 7.875], [2.499, 5.618, 11.022], [4.18, 7.088, 12.416], [2.728, 2.338, 9.294], [9.453, 3.037, 5.396], [3.985, 9.291, 7.786], [4.941, 5.082, 6.416], [9.711, 9.748, 9.86], [10.035, 4.465, 7.645], [1.264, 8.725, 8.375], [8.048, 9.364, 7.91], [1.68, 3.224, 8.442], [7.469, 8.053, 8.71], [8.122, 1.558, 9.84], [3.559, 7.474, 9.794], [1.842, 10.362, 14.585], [6.226, 5.941, 5.9], [8.746, 0.332, 5.78], [5.191, 4.352, 9.361], [3.889, 6.416, 11.017], [8.416, 2.32, 7.554], [8.862, 0.393, 10.683], [4.063, 3.196, 9.575], [5.539, 1.998, 6.33], [4.389, 0.881, 6.059], [8.397, 5.668, 11.751], [0.364, 7.443, 10.63], [10.121, 1.038, 11.589], [3.386, 0.126, 7.101], [2.054, 1.867, 10.723], [0.315, 4.905, 10.053], [2.026, 5.938, 6.264], [8.813, 8.176, 12.822], [5.912, 10.142, 11.629], [6.665, 3.659, 9.297], [6.88, 1.986, 5.407], [7.811, 8.13, 5.642], [4.512, 8.522, 9.088], [0.859, 4.606, 8.559], [1.093, 8.99, 14.675], [1.252, 0.71, 11.532], [1.22, 8.806, 6.753], [0.933, 5.945, 11.159], [5.087, 5.401, 10.584], [9.922, 4.499, 6.016], [8.8, 5.603, 5.621], [1.813, 5.718, 7.865], [5.887, 7.891, 8.569], [7.536, 5.589, 14.882], [7.972, 2.158, 16.554], [5.918, 9.287, 13.027], [4.932, 5.23, 8.02], [3.539, 5.602, 5.798], [1.571, 9.795, 10.803], [8.923, 0.233, 14.803], [0.9, 5.006, 5.5], [5.132, 9.509, 10.323], [0.609, 8.887, 9.86], [7.907, 7.852, 10.261], [6.717, 6.793, 14.248], [4.967, 3.49, 6.106], [1.839, 7.519, 6.011], [8.765, 8.205, 16.038], [8.409, 1.913, 5.983], [7.998, 6.759, 7.858], [3.024, 1.074, 8.344], [6.193, 5.203, 22.078], [7.304, 3.453, 21.787], [4.504, 0.108, 19.503], [10.026, 10.451, 21.59], [3.125, 10.431, 17.886], [7.635, 1.704, 23.601], [7.004, 5.116, 16.352], [4.826, 1.701, 23.553], [10.025, 3.446, 21.586], [3.528, 10.45, 23.176], [0.489, 5.652, 12.654], [2.056, 10.45, 21.784], [7.306, 10.455, 21.788], [5.117, 6.974, 19.44], [0.941, 1.7, 22.067], [10.393, 2.978, 14.698], [0.943, 8.7, 22.069], [2.384, 8.701, 23.599], [2.383, 1.703, 23.593], [8.78, 3.45, 23.174], [0.942, 5.199, 22.068], [10.166, 3.602, 19.324], [8.237, 3.108, 19.176], [5.582, 1.626, 14.913], [6.193, 8.705, 22.076], [2.917, 3.02, 17.146], [2.879, 6.44, 17.098], [0.275, 2.931, 17.522], [4.777, 10.453, 21.593], [0.035, 6.939, 19.33], [6.472, 3.112, 15.764], [8.78, 10.453, 23.176], [7.637, 5.202, 23.604], [1.919, 1.572, 18.05], [10.078, 1.701, 23.546], [4.827, 5.202, 23.552], [2.055, 6.95, 21.786], [6.19, 1.704, 22.077], [9.142, 8.305, 18.921], [3.988, 8.024, 18.114], [3.529, 6.95, 23.178], [3.526, 3.45, 23.177], [10.069, 10.162, 19.387], [10.023, 6.949, 21.586], [4.826, 8.7, 23.549], [5.705, 0.054, 17.86], [2.384, 5.2, 23.598], [3.787, 7.597, 15.654], [5.852, 1.642, 19.971], [8.782, 6.951, 23.177], [7.636, 8.707, 23.603], [0.593, 1.668, 19.841], [4.153, 1.404, 13.642], [5.838, 3.238, 17.74], [4.775, 6.951, 21.593], [10.078, 5.199, 23.543], [4.775, 3.451, 21.594], [2.056, 3.452, 21.781], [10.078, 8.696, 23.545], [3.792, 5.452, 18.609], [1.087, 7.154, 17.591], [6.709, 6.994, 18.255], [5.68, 8.846, 20.013], [9.876, 1.465, 15.947], [1.845, 5.466, 15.694], [7.305, 6.954, 21.793], [7.12, 1.636, 18.43], [4.406, 9.384, 16.596], [3.499, 10.236, 14.809], [0.914, 8.733, 19.978], [8.229, 0.055, 18.668], [7.284, 4.1, 14.138], [4.442, 3.556, 19.295], [0.206, 0.28, 17.62], [1.88, 3.461, 15.46], [9.14, 5.714, 14.756], [9.451, 4.238, 13.13], [5.133, 1.041, 11.953], [7.623, 8.686, 17.605], [1.923, 0.584, 13.042], [7.851, 9.113, 14.422], [5.994, 5.1, 19.935], [7.344, 5.02, 18.384], [0.136, 7.198, 15.413], [6.189, 9.022, 15.79], [9.254, 5.442, 18.664], [7.561, 10.323, 11.459], [5.025, 7.754, 14.005], [3.225, 3.022, 14.053], [0.902, 5.132, 19.957], [1.46, 1.087, 15.589], [3.331, 1.845, 19.56]]}, "structure_after_r2SCAN": {"cell_angstrom": [10.5, 10.5, 29.0], "elements": "Si O Si Si Si O O O O Si O O Si O O O O O Si O O Si O O Si Si O Si O Si O O O O Si O O Si O Si O O O Si Si O Si Si Si O Si O O O Si O O O O O O O O Si O O O O O Si O O Hf O Hf O O O O O O Hf O O O Hf Hf O Hf O O Hf Hf Hf O O Hf O Hf O O Hf Hf Hf O Hf O O O Hf O O Hf Hf Hf O O O O O O Hf O O Hf O O O O O O O O O O Hf O O Hf Hf O O O O Sc O Sc O Y O Sc O Sc O Sc Y O O O Sc O O O O", "tags": "00001001110001000001110011011001110110111000011011000011100110111100100022121212221221212222211121112112212222112212212112211122222111111211111111111111111111111111", "positions_angstrom": [[8.664, 9.329, 6.39], [10.185, 8.838, 6.329], [7.684, 6.596, 6.243], [7.259, 2.282, 8.669], [8.135, 7.142, 11.718], [2.057, 10.131, 6.311], [5.978, 1.662, 7.875], [2.465, 5.517, 10.968], [3.964, 7.204, 12.261], [2.773, 2.372, 9.246], [9.453, 3.037, 5.396], [3.985, 9.291, 7.786], [4.941, 5.082, 6.416], [9.702, 9.697, 9.866], [10.035, 4.465, 7.645], [1.264, 8.725, 8.375], [8.048, 9.364, 7.91], [1.68, 3.224, 8.442], [7.469, 8.053, 8.71], [8.064, 1.485, 9.811], [3.533, 7.439, 9.69], [1.743, 10.488, 14.362], [6.226, 5.941, 5.9], [8.746, 0.332, 5.78], [5.224, 4.371, 9.361], [3.807, 6.396, 10.927], [8.416, 2.32, 7.554], [8.877, 0.369, 10.645], [4.114, 3.2, 9.522], [5.539, 1.998, 6.33], [4.389, 0.881, 6.059], [8.373, 5.611, 11.495], [0.544, 7.459, 10.569], [10.124, 1.142, 11.444], [3.386, 0.126, 7.101], [2.088, 1.972, 10.669], [0.28, 4.892, 10.044], [2.026, 5.938, 6.264], [8.92, 8.114, 12.746], [5.92, 10.222, 11.452], [6.7, 3.674, 9.297], [6.88, 1.986, 5.407], [7.811, 8.13, 5.642], [4.512, 8.522, 9.088], [0.859, 4.606, 8.559], [0.957, 9.143, 14.348], [1.246, 0.815, 11.405], [1.22, 8.806, 6.753], [0.913, 5.965, 11.119], [5.066, 5.412, 10.588], [9.922, 4.499, 6.016], [8.8, 5.603, 5.621], [1.813, 5.718, 7.865], [5.887, 7.891, 8.569], [7.255, 5.475, 14.176], [7.731, 2.441, 15.93], [5.761, 9.381, 12.818], [4.932, 5.23, 8.02], [3.539, 5.602, 5.798], [1.578, 9.89, 10.732], [8.87, 0.43, 14.308], [0.9, 5.006, 5.5], [5.114, 9.567, 10.214], [0.639, 8.893, 9.856], [7.764, 7.886, 10.312], [6.741, 6.702, 13.191], [4.967, 3.49, 6.106], [1.839, 7.519, 6.011], [8.576, 8.322, 15.521], [8.409, 1.913, 5.983], [7.998, 6.759, 7.858], [3.024, 1.074, 8.344], [5.902, 5.242, 21.473], [7.014, 3.492, 21.183], [4.306, 0.143, 18.957], [9.736, 10.49, 20.985], [2.937, 10.497, 17.354], [7.345, 1.743, 22.997], [6.326, 5.252, 15.528], [4.536, 1.74, 22.949], [9.734, 3.485, 20.981], [3.238, 10.49, 22.572], [0.401, 5.739, 12.608], [1.766, 10.489, 21.18], [7.016, 10.494, 21.183], [4.849, 6.983, 18.88], [0.651, 1.739, 21.462], [10.46, 3.009, 14.262], [0.652, 8.74, 21.464], [2.094, 8.741, 22.994], [2.093, 1.742, 22.988], [8.49, 3.49, 22.57], [0.652, 5.238, 21.463], [9.82, 3.681, 18.773], [7.923, 3.14, 18.563], [5.813, 1.267, 14.435], [5.903, 8.744, 21.471], [2.714, 3.158, 16.944], [2.533, 6.527, 16.625], [0.087, 3.026, 17.031], [4.486, 10.492, 20.989], [-0.348, 6.986, 18.712], [5.968, 3.141, 15.074], [8.49, 10.492, 22.572], [7.347, 5.241, 22.999], [1.661, 1.572, 17.636], [9.788, 1.741, 22.941], [4.537, 5.241, 22.947], [1.765, 6.99, 21.181], [5.9, 1.743, 21.472], [8.738, 8.382, 18.491], [3.594, 8.08, 17.716], [3.239, 6.989, 22.573], [3.236, 3.49, 22.572], [9.746, 10.208, 18.824], [9.733, 6.989, 20.981], [4.536, 8.739, 22.944], [5.519, 0.006, 17.289], [2.093, 5.24, 22.993], [3.616, 7.55, 15.236], [5.634, 1.663, 19.332], [8.492, 6.99, 22.572], [7.346, 8.746, 22.998], [0.269, 1.709, 19.298], [4.266, 1.268, 13.389], [5.511, 3.254, 17.082], [4.485, 6.99, 20.988], [9.788, 5.238, 22.938], [4.485, 3.49, 20.989], [1.765, 3.492, 21.176], [9.788, 8.735, 22.94], [3.486, 5.519, 18.094], [0.666, 7.156, 16.939], [6.368, 7.006, 17.6], [5.476, 8.866, 19.41], [9.657, 1.676, 15.562], [1.768, 5.395, 15.189], [7.014, 6.993, 21.188], [6.85, 1.711, 17.719], [4.198, 9.315, 16.205], [3.393, 10.257, 14.526], [0.594, 8.766, 19.348], [8.045, 0.169, 17.837], [7.097, 3.958, 13.507], [4.072, 3.556, 18.632], [0.002, 0.342, 17.101], [1.919, 3.483, 15.128], [8.856, 5.554, 14.425], [9.382, 4.126, 12.765], [5.207, 1.169, 11.65], [7.342, 8.732, 17.077], [1.918, 0.812, 12.891], [7.729, 9.387, 14.024], [5.748, 5.126, 19.297], [6.973, 5.047, 17.643], [-0.17, 7.233, 14.652], [5.996, 8.836, 15.326], [8.874, 5.475, 18.054], [7.601, 10.313, 11.492], [5.03, 7.706, 13.768], [4.028, 3.041, 14.274], [0.564, 5.218, 19.35], [1.436, 1.258, 15.327], [3.056, 1.806, 19.136]]}, "run_times": ["melt and quench of 2 cells with the learned potential PET-MAD, 64 runs (164 atoms): 3,015 to 5,520 s each on 4 vCPUs (AMD EPYC, Intel Xeon).", "r²SCAN relaxation, 128 runs (164 atoms): 101 to 997 s each on 16 vCPUs (AMD EPYC, Intel Xeon).", "HSE06 single point, 4 runs (164 atoms): 421 to 898 s each on 16 vCPUs (AMD EPYC, Intel Xeon)."]}